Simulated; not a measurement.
{"material": "Hf0.5Zr0.5O2 with Al on 6.25% of the cation sites and Ta on 6.25% of the cation sites, stress-free", "series": ["Hf0.5Zr0.5O2 with 2 Al on cation sites and 2 X on cation sites, in a cell of 32 formula units, stress-free: the element X changes", "Hf0.5Zr0.5O2 with n Al on cation sites and n Ta on cation sites, in a cell of 32 formula units, stress-free: the number n changes", "Fluorite oxides with 2 Al on cation sites and 2 Ta on cation sites, in a cell of 32 formula units, stress-free: the host changes", "Hf0.5Zr0.5O2 with 2 X on cation sites and 2 Ta on cation sites, in a cell of 32 formula units, stress-free: the element X changes"], "method": "Plane-wave PAW DFT in our DFT code, with static nuclei, in a neutral periodic cell of 32 formula units, Hf14Zr14Al2Ta2O64. Structures were searched with the learned potential PET-MAD, which also proposed the steps, and relaxed on r²SCAN+rVV10's forces at the k-point (¼, ¼, ¼). Values in r²SCAN, PBEsol and LDA are each relaxed again in that functional, on its own lattice, and HSE06's are single points on the r²SCAN+rVV10 structures. Energies, gaps and charges are taken on four k-points that include Γ, after a search for lower electronic states, which also tries spin in the main method, and in the others if the gap is narrow. A gap is between the last filled and the first empty level there, a defect's included. The smooth cutoff is centred at 570 eV, or 510 eV in HSE06. The cell's edges are free and its angles held. The polar phase's long axis is a, its polar and spacer layers alternate along b, and its polar axis is c. Space groups are those of the pure oxides. The starting state was tested for a plateau by relaxing its atoms further, towards 0.001 eV/Å, and then its cell if they moved, and any fall of over 0.5 meV per formula unit was kept. The reversed states and any minimum on a route weren't tested so. The cations are in one fixed quasi-random arrangement. Coordinations are Hoppe's effective ones, with their weighted bond lengths. The dopants' and vacancies' sites aren't searched again in the reversed state, so it can differ in energy. Uniform reversal is a climbing elastic band on which the rows of anions along c are held in step, as is the ions' net shift along a and b. The atoms are otherwise free. A barrier is its top over the starting state. That top wasn't tested for a second unstable direction, so a lower way may lie beside it. The polarisation is half the charge that a reversal moves along c, by Berry phases. Those phases, and the images' and the reversed state's energies, are at (¼, ¼, ¼). The steepest slope is the field along c at which the band's own path would run downhill throughout. Nothing is relaxed in a field, so it only estimates the intrinsic coercive field. Real films switch by nuclei and moving walls, at lower fields. The free path holds no atoms, and its barrier depends on the cell's size. It was searched with PET-MAD, on which its way between the saddles rests. The other methods have only the saddle that is highest in the main one.", "known_errors": ["The checks against measurements give mean differences, for r²SCAN+rVV10 unless another method is named. Our marks were set beforehand. A value's is in brackets, and changes between compositions or stresses have to be within 50% of their size, with 80% going the right way.", "The polarisation by the tetragonal route, against spontaneous ones inferred from Y-doped HfO2 films: 12% off on 3 values (mark 20%). This met our marks.", "That polarisation, against √3 times the remanent one of (111) HfO2 films with Ce, Y or Zr: 2.1 times as large on 5 values (mark 20%); the changes are 46% off; 2 of 2 go the right way. This missed our marks. A remanent value counts only the part of a film that is polar and switches.", "The steepest slope of a uniform reversal's energy against its polarisation, on the route where it's least, against the coercive fields along c of (111) HfO2 films with Ce, Y or Zr: 7.7 times as large on 5 values (mark 50%). This missed our marks. Films switch by nuclei and moving walls.", "Barriers have no measured values. Other dopants weren't checked, nor the effects of vacancies or strain.", "VASP's r²SCAN+rVV10 differs by 4% on 22 barriers (of 74 meV per formula unit on average).", "In undoped crystals, on 24 barriers (of 106 meV per formula unit on average), the differences from the RPA are 5% for r²SCAN+rVV10, 7% for r²SCAN, 5% for PBEsol, 9% for LDA and 12% for HSE06.", "The free path is searched twice, the second time harder, and the lower sound one is kept. ", "Our DFT code warns that the Berry phases' mesh is coarse, but 2×2×4 k-points changed 15 polarisations by 0.3% at most.", "Another quasi-random arrangement of the dopants changed 48 uniform barriers by 11% on average, and 37 meV per formula unit at most."], "starting_state": {"r²SCAN+rVV10": {"a_b_c_A": [5.252, 4.998, 5.038], "volume_per_cation_site_A3": 33.07, "by_element": {"Al": {"coordination": 5.7, "bond_A": 1.963, "bader_charge_e": 2.6}, "Hf": {"coordination": 6.6, "bond_A": 2.123, "bader_charge_e": 2.73}, "Zr": {"coordination": 6.6, "bond_A": 2.139, "bader_charge_e": 2.69}, "Ta": {"coordination": 6.5, "bond_A": 2.035, "bader_charge_e": 3.04}, "O": {"coordination": 3.3, "bond_A": 2.111, "bader_charge_e": -1.36}}, "mean_anion_shifts_from_fluorite_A": {"tetragonal_along_a": 0.375, "polar_along_c": 0.257, "antipolar_along_c": 0.28}}, "gap_eV": {"r²SCAN+rVV10": 4.21, "HSE06": 5.36}}, "uniform_reversal": {"by the tetragonal structure": {"motion": "The threefold oxygens go back through their fluorite sites, and the same layers end polar.", "barrier_meV_per_formula_unit": {"r²SCAN+rVV10": 42.2, "r²SCAN": 37.0, "PBEsol": 44.6, "LDA": 45.5, "HSE06": 34.2}, "polarisation_uC_per_cm2": {"r²SCAN+rVV10": 48.6, "r²SCAN": 45.6, "PBEsol": 49.5, "LDA": 52.6}, "steepest_slope_as_a_field_there_and_back_MV_per_cm": {"r²SCAN+rVV10": [10.9, 11.6], "r²SCAN": [9.2, 10.2], "PBEsol": [11.1, 12.4], "LDA": [12.0, 13.9]}, "reversed_state's_energy_meV_per_formula_unit": {"r²SCAN+rVV10": 3.8, "r²SCAN": 3.7, "PBEsol": 3.3, "LDA": 3.6}, "r²SCAN+rVV10": {"tetragonal_minimum": "a distorted one, in which only 39% of the Hf and Zr that could have eight bonds keep them", "anions'_mean_travel_against_the_cations_A": 0.512, "effective_charge_of_an_anion_over_that_travel_e": -1.96, "images": {"charge_switched_uC_per_cm2": [0.0, 7.2, 15.1, 25.2, 32.0, 39.8, 54.2, 64.1, 72.3, 81.5, 89.9, 97.3], "energy_meV_per_formula_unit": [0.0, 8.6, 25.8, 34.7, 31.5, 22.4, 16.4, 22.9, 36.7, 42.4, 33.3, 14.0, 3.8], "largest_force_left_eV_per_A": 0.04}}, "top": {"r²SCAN+rVV10": {"a_b_c_A": [5.267, 5.041, 5.044], "volume_per_cation_site_A3": 33.48, "by_element": {"Al": {"coordination": 4.1, "bond_A": 1.844, "bader_charge_e": 2.59}, "Hf": {"coordination": 6.2, "bond_A": 2.113, "bader_charge_e": 2.73}, "Zr": {"coordination": 6.1, "bond_A": 2.119, "bader_charge_e": 2.69}, "Ta": {"coordination": 5.4, "bond_A": 1.994, "bader_charge_e": 3.02}, "O": {"coordination": 3.0, "bond_A": 2.087, "bader_charge_e": -1.36}}, "mean_anion_shifts_from_fluorite_A": {"tetragonal_along_a": 0.366, "polar_along_c": -0.121, "antipolar_along_c": -0.134}}, "gap_eV": {"r²SCAN+rVV10": 4.29, "HSE06": 5.42}}}, "with the layers changing roles": {"motion": "The spacer layers turn polar as the polar ones turn into spacers. Halfway is the Pbcn structure, or the tetragonal one where the antipolar shift vanishes.", "barrier_meV_per_formula_unit": {"r²SCAN+rVV10": 55.2, "r²SCAN": 30.4, "PBEsol": 58.6, "LDA": 100.1, "HSE06": 21.8}, "HSE06_along_the_band": {"about": "The r²SCAN+rVV10 top is image 8, where the start is 0. HSE06 was run on each inner image whose r²SCAN+rVV10 energy over the start is positive and exceeds 80% of HSE06's at that top, and its highest counts as its top. Its own path wasn't relaxed.", "energy_by_image_meV_per_formula_unit": {"2": 15.5, "3": 20.4, "4": 15.2, "5": -2.1, "6": -13.7, "7": -1.7, "8": 16.4, "9": 21.8, "10": 19.2, "11": 11.2}}, "another_way": "In r²SCAN+rVV10 this band keeps an antipolar shift halfway, as the Pbcn structure does. A second band to the same state, begun by the tetragonal structure, has a barrier of 51.4 meV per formula unit. So this route's other values aren't for the lowest way to that state.", "polarisation_uC_per_cm2": {"r²SCAN+rVV10": 48.1, "r²SCAN": 44.5, "PBEsol": 49.1, "LDA": 52.3}, "steepest_slope_as_a_field_there_and_back_MV_per_cm": {"r²SCAN+rVV10": [11.0, 9.1], "r²SCAN": [9.3, 10.1], "PBEsol": [11.4, 9.7], "LDA": [16.8, 14.8]}, "reversed_state's_energy_meV_per_formula_unit": {"r²SCAN+rVV10": 10.2, "r²SCAN": 9.5, "PBEsol": 9.2, "LDA": 9.5}, "antipolar_shift_near_halfway_A": {"r²SCAN+rVV10": 0.38, "r²SCAN": 0.38, "PBEsol": 0.38, "LDA": 0.35}, "r²SCAN+rVV10": {"anions'_mean_travel_against_the_cations_A": 0.507, "effective_charge_of_an_anion_over_that_travel_e": -1.96, "images": {"charge_switched_uC_per_cm2": [0.0, 10.1, 20.5, 29.3, 35.9, 43.7, 48.0, 52.7, 60.7, 67.1, 75.9, 86.2, 96.2], "energy_meV_per_formula_unit": [0.0, 10.8, 33.7, 49.8, 54.2, 49.1, 45.5, 49.6, 55.4, 51.7, 37.9, 19.3, 10.2], "largest_force_left_eV_per_A": 0.05}}, "top": {"r²SCAN+rVV10": {"a_b_c_A": [5.507, 4.971, 5.104], "volume_per_cation_site_A3": 34.93, "by_element": {"Al": {"coordination": 5.8, "bond_A": 1.948, "bader_charge_e": 2.6}, "Hf": {"coordination": 5.7, "bond_A": 2.079, "bader_charge_e": 2.73}, "Zr": {"coordination": 5.7, "bond_A": 2.097, "bader_charge_e": 2.7}, "Ta": {"coordination": 5.7, "bond_A": 1.982, "bader_charge_e": 3.05}, "O": {"coordination": 2.8, "bond_A": 2.069, "bader_charge_e": -1.36}}, "mean_anion_shifts_from_fluorite_A": {"tetragonal_along_a": 0.494, "polar_along_c": -0.07, "antipolar_along_c": 0.314}}, "gap_eV": {"r²SCAN+rVV10": 4.48, "HSE06": 5.62}}}, "across the cation planes": {"motion": "The threefold oxygens go on through a plane of cations, by the Pbcm structure. That moves charge the opposite way to the other two routes.", "barrier_meV_per_formula_unit": {"r²SCAN+rVV10": 143.3, "r²SCAN": 158.0, "PBEsol": 144.0, "LDA": 139.2, "HSE06": 174.9}, "polarisation_uC_per_cm2": {"r²SCAN+rVV10": 74.1, "r²SCAN": 76.8, "PBEsol": 73.5, "LDA": 72.3}, "steepest_slope_as_a_field_there_and_back_MV_per_cm": {"r²SCAN+rVV10": [14.8, 15.8], "r²SCAN": [15.9, 17.1], "PBEsol": [15.0, 15.3], "LDA": [15.1, 15.5]}, "reversed_state's_energy_meV_per_formula_unit": {"r²SCAN+rVV10": 3.3, "r²SCAN": 2.5, "PBEsol": 2.9, "LDA": 3.3}, "r²SCAN+rVV10": {"anions'_mean_travel_against_the_cations_A": 0.755, "effective_charge_of_an_anion_over_that_travel_e": -2.03, "images": {"charge_switched_uC_per_cm2": [0.0, 7.7, 19.2, 34.2, 52.3, 72.6, 95.7, 115.2, 129.4, 140.8, 148.2], "energy_meV_per_formula_unit": [0.0, 7.6, 38.3, 82.7, 124.6, 143.4, 120.6, 78.5, 38.5, 9.1, 3.3], "largest_force_left_eV_per_A": 0.04}}, "top": {"r²SCAN+rVV10": {"a_b_c_A": [5.241, 4.943, 4.968], "volume_per_cation_site_A3": 32.18, "by_element": {"Al": {"coordination": 5.4, "bond_A": 1.957, "bader_charge_e": 2.6}, "Hf": {"coordination": 6.4, "bond_A": 2.122, "bader_charge_e": 2.72}, "Zr": {"coordination": 6.1, "bond_A": 2.124, "bader_charge_e": 2.67}, "Ta": {"coordination": 5.8, "bond_A": 1.995, "bader_charge_e": 3.01}, "O": {"coordination": 3.0, "bond_A": 2.088, "bader_charge_e": -1.35}}, "mean_anion_shifts_from_fluorite_A": {"tetragonal_along_a": 0.365, "polar_along_c": 0.618, "antipolar_along_c": 0.619}}, "gap_eV": {"r²SCAN+rVV10": 4.08, "HSE06": 5.19}}}}, "easiest_uniform_route": {"r²SCAN+rVV10": "by the tetragonal structure", "r²SCAN": "with the layers changing roles", "PBEsol": "by the tetragonal structure", "LDA": "by the tetragonal structure", "HSE06": "with the layers changing roles", "note": "r²SCAN+rVV10 counts the second band with the layers changing roles. The other methods have only the first bands."}, "lowest_free_path_found": {"search": "PET-MAD relaxed 14 paths, towards 3 reversed states. The one that was kept, by its r²SCAN+rVV10 top, began as the route by the tetragonal structure, taken as a moving front. It has 2 high summits in PET-MAD, of which r²SCAN+rVV10 refined 1. No path began from the second, lower band with the layers changing roles, which might have led to a lower one.", "barrier_meV_per_formula_unit": {"r²SCAN+rVV10": 27.3, "r²SCAN": 22.8, "PBEsol": 28.0, "LDA": 29.2, "HSE06": 21.6}, "r²SCAN+rVV10": {"barrier_eV_per_cell": 0.87, "barrier_over_the_lowest_uniform_one": 0.65, "rows_of_oxygen_at_the_top": {"under a fifth of the way": 0, "on their way": 5, "over four fifths of the way": 3}}, "top": {"r²SCAN+rVV10": {"a_b_c_A": [5.247, 5.035, 5.048], "volume_per_cation_site_A3": 33.34, "by_element": {"Al": {"coordination": 4.6, "bond_A": 1.874, "bader_charge_e": 2.59}, "Hf": {"coordination": 6.3, "bond_A": 2.117, "bader_charge_e": 2.73}, "Zr": {"coordination": 6.2, "bond_A": 2.125, "bader_charge_e": 2.69}, "Ta": {"coordination": 5.8, "bond_A": 2.005, "bader_charge_e": 3.03}, "O": {"coordination": 3.0, "bond_A": 2.092, "bader_charge_e": -1.36}}, "mean_anion_shifts_from_fluorite_A": {"tetragonal_along_a": 0.354, "polar_along_c": -0.105, "antipolar_along_c": -0.125}}, "gap_eV": {"r²SCAN+rVV10": 4.36, "HSE06": 5.52}}}, "changes": {"from": "Hf0.5Zr0.5O2, stress-free", "the barrier to uniform reversal by the tetragonal structure, in meV per formula unit": {"r²SCAN+rVV10": -20.0, "r²SCAN": -24.1, "PBEsol": -14.6, "LDA": -11.4, "HSE06": -25.2, "methods_agree_on_the_sign": "yes"}, "the barrier to uniform reversal with the layers changing roles, in meV per formula unit": {"r²SCAN+rVV10": -43.1, "r²SCAN": -39.7, "PBEsol": -38.7, "LDA": -44.6, "HSE06": -32.5, "methods_agree_on_the_sign": "yes"}, "the barrier to uniform reversal across the cation planes, in meV per formula unit": {"r²SCAN+rVV10": -4.9, "r²SCAN": -3.8, "PBEsol": -8.4, "LDA": -9.1, "HSE06": -6.6, "methods_agree_on_the_sign": "yes"}, "the barrier on the lowest free path found, in meV per formula unit": {"methods_agree_on_the_sign": "yes", "note": "The two paths lead to different reversed states, by different routes, which the methods can rank differently."}, "the polarisation that reverses by the tetragonal structure, in μC/cm²": {"r²SCAN+rVV10": -5.2, "r²SCAN": -6.4, "PBEsol": -5.0, "LDA": -4.1, "methods_agree_on_the_sign": "yes"}, "the polarisation that reverses across the cation planes, in μC/cm²": {"r²SCAN+rVV10": 6.8, "r²SCAN": 8.3, "PBEsol": 6.5, "LDA": 5.6, "methods_agree_on_the_sign": "yes"}}, "r²SCAN+rVV10_structure_at_the_top_by_the_tetragonal_structure": {"cell_A": [[10.534, 0.0, 0.0], [0.0, 10.081, 0.0], [0.0, 0.0, 10.088]], "fractional_positions": {"Al": "0.9940 0.9948 0.0306; 0.4879 0.4993 0.5073", "Hf": "0.9845 0.0078 0.5374; 0.0073 0.2365 0.7965; 0.9953 0.5047 0.5275; 0.0025 0.7578 0.2690; 0.2336 0.2389 0.5385; 0.2348 0.7469 0.5182; 0.5084 0.2493 0.2788; 0.5047 0.2690 0.7495; 0.4849 0.5070 0.0175; 0.5133 0.7361 0.2814; 0.7536 0.0210 0.7838; 0.7204 0.2581 0.0144; 0.7427 0.2546 0.5196; 0.7320 0.7528 0.0299", "Zr": "0.0050 0.2323 0.2745; 0.9928 0.4974 0.0282; 0.0032 0.7595 0.7897; 0.2693 0.0007 0.2744; 0.2601 0.9938 0.7767; 0.2429 0.2381 0.0335; 0.2469 0.4902 0.7717; 0.2442 0.7436 0.0242; 0.4981 0.0018 0.0156; 0.4906 0.0069 0.5250; 0.7587 0.0009 0.2731; 0.7656 0.5030 0.2780; 0.7685 0.5160 0.7730; 0.7516 0.7540 0.5271", "Ta": "0.2549 0.5034 0.2798; 0.5035 0.7345 0.7559", "O": "0.1617 0.1329 0.1797; 0.0999 0.1247 0.4221; 0.1386 0.1160 0.6718; 0.0908 0.1106 0.9338; 0.0812 0.3575 0.1328; 0.1766 0.3695 0.3836; 0.0852 0.3589 0.6360; 0.1580 0.3514 0.8836; 0.1538 0.6143 0.1519; 0.1009 0.6160 0.3908; 0.1547 0.6103 0.6382; 0.1007 0.6134 0.8986; 0.0823 0.8656 0.1180; 0.1611 0.8624 0.3716; 0.0842 0.8596 0.6278; 0.1688 0.8506 0.8717; 0.4055 0.1356 0.1512; 0.3556 0.1418 0.4050; 0.3895 0.1306 0.6549; 0.3432 0.1137 0.9108; 0.3226 0.4053 0.1281; 0.4206 0.4108 0.3644; 0.3408 0.3815 0.6283; 0.4037 0.3828 0.8782; 0.3995 0.6445 0.1345; 0.3424 0.6417 0.3782; 0.4170 0.6281 0.6229; 0.3506 0.6326 0.8763; 0.3324 0.9005 0.1101; 0.4188 0.8898 0.3710; 0.3342 0.8854 0.6180; 0.4247 0.8769 0.8597; 0.6541 0.1130 0.1382; 0.6025 0.1100 0.3932; 0.6430 0.1292 0.6446; 0.5910 0.1342 0.8873; 0.5669 0.3541 0.1100; 0.6758 0.3409 0.3485; 0.5784 0.3723 0.5922; 0.6537 0.3768 0.8589; 0.6453 0.6092 0.1459; 0.5990 0.6012 0.4072; 0.6574 0.6420 0.6635; 0.5916 0.6338 0.8947; 0.5822 0.8580 0.1332; 0.6625 0.8518 0.3783; 0.5806 0.8666 0.6366; 0.6639 0.8849 0.8955; 0.9147 0.0960 0.1564; 0.8518 0.1296 0.4030; 0.8915 0.1451 0.6547; 0.8436 0.1552 0.8998; 0.8306 0.3797 0.1202; 0.9214 0.3874 0.3758; 0.8280 0.4071 0.6121; 0.9147 0.4014 0.8660; 0.9040 0.6158 0.1614; 0.8546 0.6306 0.4080; 0.9075 0.6385 0.6555; 0.8507 0.6475 0.9067; 0.8377 0.8573 0.1529; 0.9105 0.8848 0.3943; 0.8329 0.8983 0.6413; 0.9175 0.9112 0.8909"}}, "run_times": ["tighter r²SCAN+rVV10 relaxations of the phases in our DFT code, 15 runs (96 atoms): 91 to 320 s each on 8 vCPUs (Intel Xeon).", "one route's r²SCAN+rVV10 relaxations and elastic bands in our DFT code, with starts and steps from PET-MAD, 5 runs (96 atoms): 776 to 2,026 s each on 8 vCPUs (AMD EPYC, Intel Xeon).", "a search for paths with PET-MAD, and its r²SCAN+rVV10 saddles in our DFT code, 2 runs (96 atoms): 1,291 to 1,374 s each on 16 vCPUs (Intel Xeon).", "r²SCAN+rVV10 single points in our DFT code, with a search for lower electronic states and Bader charges (96 atoms): 1,929 s on 8 vCPUs (AMD EPYC).", "the phases, bands and saddle relaxed again in r²SCAN, in our DFT code, with steps from PET-MAD (96 atoms): 3,300 s on 8 vCPUs (Intel Xeon).", "tighter r²SCAN relaxations of the phases in our DFT code (96 atoms): 420 s on 8 vCPUs (Intel Xeon).", "r²SCAN single points in our DFT code, with a search for lower electronic states (96 atoms): 1,310 s on 8 vCPUs (Intel Xeon).", "the phases, bands and saddle relaxed again in PBEsol, in our DFT code, with steps from PET-MAD (96 atoms): 1,890 s on 8 vCPUs (Intel Xeon).", "tighter PBEsol relaxations of the phases in our DFT code (96 atoms): 452 s on 8 vCPUs (Intel Xeon).", "PBEsol single points in our DFT code, with a search for lower electronic states (96 atoms): 236 s on 8 vCPUs (AMD EPYC).", "the phases, bands and saddle relaxed again in LDA, in our DFT code, with steps from PET-MAD (96 atoms): 1,951 s on 8 vCPUs (Intel Xeon).", "tighter LDA relaxations of the phases in our DFT code (96 atoms): 211 s on 8 vCPUs (AMD EPYC).", "LDA single points in our DFT code, with a search for lower electronic states (96 atoms): 436 s on 8 vCPUs (Intel Xeon).", "HSE06 single points in our DFT code, with a search for lower electronic states (96 atoms): 4,505 s on 16 vCPUs (Intel Xeon).", "r²SCAN+rVV10 single points in our DFT code, with a search for lower electronic states and Berry phases (96 atoms): 2,644 s on 8 vCPUs (Intel Xeon).", "r²SCAN single points in our DFT code, with a search for lower electronic states and Berry phases (96 atoms): 5,701 s on 8 vCPUs (Intel Xeon).", "PBEsol single points in our DFT code, with a search for lower electronic states and Berry phases (96 atoms): 1,548 s on 8 vCPUs (Intel Xeon).", "LDA single points in our DFT code, with a search for lower electronic states and Berry phases (96 atoms): 571 s on 8 vCPUs (Intel Xeon).", "r²SCAN+rVV10 single points in our DFT code, with a search for lower electronic states, 3 runs (96 atoms): 175 to 260 s each on 8 vCPUs (AMD EPYC).", "HSE06 single points in our DFT code, with a search for lower electronic states (96 atoms): 93 s on one H100."]}